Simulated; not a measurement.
{"formula": "CoRu3", "space_group": "P6_3/mmc", "property": "Bader charges", "method": {"name": "r²SCAN, with Bader's analysis of the density", "program": "our DFT code", "known_error": "In our tests on over 100 crystals, our DFT code's and VASP's mean charges of an element differed by 0.01 e in the median, and by about 0.3 e at most, in perchlorates, where our DFT code's match a calculation with all the electrons."}, "notes": ["A Bader charge is not an oxidation state: in a salt it's usually smaller, and in an alloy it also counts how the atoms share the space.", "Our own script averages the atoms' charges, and gives any maximum of the density on a bond between two like atoms of a non-metal or metalloid to those atoms.", "Electrons between the atoms, as in an electride, count as an atom's unless the density has a maximum there.", "The remaining notes are on the crystal's structure and ground state.", "r²SCAN puts the magnetic metals Cr, Fe and Co too low in energy beside many of their compounds, so one that has been made can seem unstable, most of all where that element is among its competing phases.", "r²SCAN can give a metal moments that are too large, or that the real one lacks, and can choose the wrong order."], "structure": {"cell": {"a": 5.31, "c": 4.185}, "sites": [["Co", "2c", "1/3", "2/3", 0.25], ["Ru", "6h", 0.8295, 0.659, 0.25]], "relaxed_in": "r²SCAN", "starting_structure": "a calculated one from the Open Quantum Materials Database"}, "values": {"mean_charges_e": {"Co": 0.15, "Ru": -0.05}, "mean_basin_volumes_Å3": {"Co": 10.1, "Ru": 13.7}}, "ground_state": {"method": "r²SCAN", "program": "our DFT code", "energy_above_hull_meV_per_atom": 128, "magnetic_order": "antiferromagnetic"}, "run_times": {"this_property": ["Our DFT code, r²SCAN single point with Bader charges (16 atoms, 432 k-points, spin-polarised): 52 s on 16 vCPUs (AMD EPYC)."]}}